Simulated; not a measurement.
{"formula": "Ti8Mo2Os", "space_group": "C2/m", "property": "Bader charges", "method": {"name": "r²SCAN, with Bader's analysis of the density", "program": "our DFT code", "known_error": "In our tests on over 100 crystals, our DFT code's and VASP's mean charges of an element differed by 0.01 e in the median, and by about 0.3 e at most, in perchlorates, where our DFT code's match a calculation with all the electrons."}, "notes": ["Sites are numbered by element in the order of the structure's list, and are given only where an element's atoms differ by 0.05 e or more.", "A Bader charge is not an oxidation state: in a salt it's usually smaller, and in an alloy it also counts how the atoms share the space.", "Our own script averages the atoms' charges, and gives any maximum of the density on a bond between two like atoms of a non-metal or metalloid to those atoms.", "Electrons between the atoms, as in an electride, count as an atom's unless the density has a maximum there.", "The values leave out spin–orbit coupling."], "structure": {"cell": {"a": 14.939, "b": 4.569, "c": 5.215, "beta": 92.22}, "sites": [["Ti", "4i", 0.0852, 0, 0.4347], ["Ti", "4i", 0.177, 0, 0.9323], ["Ti", "4i", 0.3567, 0, 0.7675], ["Ti", "4i", 0.4546, 0, 0.2579], ["Mo", "4i", 0.2701, 0, 0.3511], ["Os", "2a", 0, 0, 0]], "relaxed_in": "r²SCAN", "starting_structure": "a calculated one from the Alexandria database"}, "values": {"mean_charges_e": {"Ti": 0.82, "Mo": -1.7, "Os": -3.19}, "charges_of_unlike_sites_e": {"Ti1": 0.71, "Ti2": 0.97, "Ti3": 0.73, "Ti4": 0.88}, "mean_basin_volumes_Å3": {"Ti": 12.4, "Mo": 24.4, "Os": 29.9}}, "ground_state": {"method": "r²SCAN", "program": "our DFT code", "energy_above_hull_meV_per_atom": 26, "magnetic_order": "none"}, "run_times": {"this_property": ["Our DFT code, r²SCAN single point with Bader charges (11 atoms, 540 k-points): 28 s on 16 vCPUs (Intel Xeon)."]}}